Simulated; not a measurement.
{"formula": "Ca6GaN5", "space_group": "P6_3/mcm", "property": "point defect", "of": {"defect": "N on Ga's site"}, "method": {"name": "HSE06 supercell at one k-point, with the atoms held where r²SCAN left them after a search in PBEsol, and corrected for its size", "program": "VASP 6.6.1, with our DFT code for the band gap and the permittivities, and pydefect 0.10.1 for the correction"}, "notes": ["Charges from +2 to 0 were calculated, in a supercell of 72 atoms whose images lie 10.9 Å apart. There, at one mean-value k-point, away from Γ, VASP relaxed eleven defect structures with PBEsol, and then, with r²SCAN, the best at each charge that the defect held. A relaxation stops, often at its first step in the second functional, once it is predicted to gain under 4 meV more in the first or 8 meV in the second, and that gain is counted. One that runs out of steps may have up to 50 meV left. The size correction (after Kumagai and Oba) uses a static permittivity of 13.4 to 14.7 by axis.", "Only the nearest neighbours are listed, so longer bonds may be left out.", "A shallow level's depth isn't the hybrid's own, since the model takes its mass and permittivity from the study in r²SCAN."], "caution": "Some of these results are doubtful; see the notes after them.", "values": {"host_band_gap_eV": 1.63, "stable_charges": [2, 1, 0], "further_charges_may_be_stable": true, "transition_levels": [{"charges": "+2/+1", "above_valence_band_eV": 1.53, "below_conduction_band_eV": 0.1, "kind": "shallow donor"}, {"charges": "+1/0", "above_valence_band_eV": 1.6, "below_conduction_band_eV": 0.03, "kind": "shallow donor"}]}, "structure": {"cell": {"a": 6.287, "c": 12.131}, "sites": [["Ca", "12k", 0.4099, 0, 0.1228], ["Ga", "2a", 0, 0, 0.25], ["N", "4d", "1/3", "2/3", 0], ["N", "6g", 0.7036, 0, 0.25]], "relaxed_in": "r²SCAN", "starting_structure": "a calculated one from the Materials Project"}, "ground_state": {"method": "r²SCAN", "program": "our DFT code", "energy_above_hull_meV_per_atom": 0, "magnetic_order": "none"}, "notes_on_the_results": {"notes": ["VASP then ran HSE06 on four of the defect's structures and on the perfect cell, with the atoms held. Those are the states that were stable in r²SCAN or might become so, and the hybrid hasn't tested any other charge. The valence-band top is the perfect cell's highest level, moved by r²SCAN's step from its k-point to the true top, and the gap of 1.6 eV is HSE06's by our DFT code.", "As the Fermi level rises through the gap, the defect's charge goes from +2 to +1, then 0. (+2/+1) is shallow: no deeper state of its electron was found, and a hydrogen-like model with a calculated band mass of 0.39 free-electron masses binds it by roughly 0.1 eV. (+1/0) is shallow: no deeper state of its electron was found, and a hydrogen-like model with a calculated band mass of 0.39 free-electron masses binds it by roughly 0.026 eV. No negative state was found to be stable in the gap.", "Counting from the valence-band top, the study from r²SCAN's energies, in the same gap, has (+2/+1) shallow, about 0.1 eV from the conduction-band bottom by a hydrogen-like model; (+1/0) shallow, about 0.026 eV from the conduction-band bottom by a hydrogen-like model.", "At a charge of +2, it has 3 N at 1.36 Å, where Ga had 3 N at 1.86 Å.", "At a charge of 0, HSE06 leaves a force of 0.7 eV/Å, net of any in the perfect cell, on an atom of a localised state that misses being stable by 0.48 eV, so that state might gain up to some tenths of an eV by relaxing.", "No run was made at a negative charge, since the search stops where PBEsol shows no level of the defect's own for more electrons, so such a state isn't ruled out.", "These further numbers aren't settled. Another state at a charge of +1 isn't counted, since some of the charge is in a band. If it is counted, then by HSE06's own states, at +2, +1 and 0, (+2/+1) lies 0.09 eV below the conduction-band bottom. The energy of so spread an electron depends on the cell. At its one k-point, the perfect crystal's lowest empty level lies 0.45 eV above the conduction-band bottom, and the electron gains up to 0.11 eV by exchange with itself.", "The remaining notes are on the crystal's structure and ground state.", "At its size, the gap in r²SCAN is typically 20 to 40% too narrow, by our tests, and can be under half the real one."], "on_the_method": {"known_error": "This sort of defect wasn't checked systematically, but donors' levels deeper than 0.1 eV were 0.3 eV from measured ones on average, and anion vacancies' 0.5 eV."}}, "run_times": {"this_property": ["Our DFT code, r²SCAN single point (24 atoms, 32 k-points): 11 s on 4 vCPUs (AMD EPYC).", "Our DFT code, HSE06 single point with band energies (24 atoms, 75 k-points, bands at 1 k-point): 2.5 min on 16 vCPUs (AMD EPYC).", "Our DFT code, r²SCAN single point with band energies (24 atoms, 75 k-points, bands at 4 k-points): 15 s on 4 vCPUs (AMD EPYC).", "Our DFT code, r²SCAN DFPT Γ-point phonons, permittivity and Born charges with their ground state (24 atoms, 75 k-points, further k-points of its own for the field's response): 82 s on 16 vCPUs (AMD EPYC).", "pydefect, finite-size charge corrections, 11 runs: 2 to 3 s each on 4 vCPUs, summing to 27 s.", "Its runs, timed or not, include those on the perfect crystal, and the semilocal search for the defect's structures."]}}